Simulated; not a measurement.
{"series": "Core levels of the products of the adsorption of SiH3(NSi2H6) on the bare nonpolar faces of hexagonal semiconductors", "what_changes": "the compound", "about": "These values are gathered from the members' own records, and the series may have further members that aren't given here. A pair of members is compared in the methods that have both. The methods disagree on it if two put it in opposite orders, each by more than any stated margin, and it's otherwise too close to tell if one is within that margin. Signs are counted likewise. A percentage is null where the mean size is within the margin. Agreement between methods doesn't show that they're right.", "quantities": [{"quantity": "Si 2p3/2 binding energy from the clean face's vacuum level, in eV", "methods_and_checks": ["Plane-wave PAW DFT in VASP 6.6.1, as the difference of total energies with and without a core hole, corrected on a surface for the hole's periodic images. Each functional takes the same structure, which r²SCAN+rVV10 in our DFT code relaxed, mostly from a learned potential's proposal. Each element's binding energies are tied to one measured line, so the functionals' agreement on their size shows little, and it's their changes between members that test them. The runs have a frozen core, and on our test molecules r²SCAN's 2p shifts of Al, Si, P and S were on average 6 to 7% larger than all-electron PySCF's, by up to 0.6 eV, and some metals' were off by as large a share or more. A small shift whose initial- and final-state parts nearly cancel can be off by a larger one. A member with unlike atoms of an element gives the sort that its note names. Unless the quantity names an element, that atom can be of another element from one member to the next, as the one that binds comes first. Outside metals each face has its own zero, its vacuum level, so a change of binding energy between faces includes that of their potentials, and spectra wouldn't show it as it stands. Members can differ in their site and coverage, and their own records have the known errors."], "members": [{"member": "bare AlN(10-10)", "note": "2p3/2 of Si in H7NSi3, bonded to 2 H and N, and to N of the surface; its sort is unchecked against measurements", "r²SCAN": 106.58, "HSE06": 106.61, "PBEsol": 106.48}, {"member": "bare GaN(10-10)", "note": "2p3/2 of Si in H7NSi3, bonded to 2 H and N, and to N of the surface; its sort is unchecked against measurements", "r²SCAN": 106.56, "HSE06": 106.57, "PBEsol": 106.47}], "agreement": {"margin": 0.1, "all methods": {"on_each_member's_sign": {"agree": 2, "disagree": 0}, "on_each_pair's_order": {"agree": 0, "disagree": 0, "too_close_to_tell": 1}}, "HSE06 against r²SCAN": {"on_each_member's_sign": {"agree": 2, "disagree": 0}, "on_each_pair's_order": {"agree": 0, "disagree": 0, "too_close_to_tell": 1}, "mean_difference": 0.02, "mean_absolute_difference_as_percent_of_the_mean_size": 0.0, "mean_absolute_difference_in_changes_between_members_as_percent_of_their_mean_size": null}, "PBEsol against r²SCAN": {"on_each_member's_sign": {"agree": 2, "disagree": 0}, "on_each_pair's_order": {"agree": 0, "disagree": 0, "too_close_to_tell": 1}, "mean_difference": -0.095, "mean_absolute_difference_as_percent_of_the_mean_size": 0.1, "mean_absolute_difference_in_changes_between_members_as_percent_of_their_mean_size": null}}}, {"quantity": "shift from free SiH3(NSi2H6)'s Si bonded to 3 H and N, in eV", "methods_and_checks": ["Plane-wave PAW DFT in VASP 6.6.1, as the difference of total energies with and without a core hole, corrected on a surface for the hole's periodic images. Each functional takes the same structure, which r²SCAN+rVV10 in our DFT code relaxed, mostly from a learned potential's proposal. Each element's binding energies are tied to one measured line, so the functionals' agreement on their size shows little, and it's their changes between members that test them. The runs have a frozen core, and on our test molecules r²SCAN's 2p shifts of Al, Si, P and S were on average 6 to 7% larger than all-electron PySCF's, by up to 0.6 eV, and some metals' were off by as large a share or more. A small shift whose initial- and final-state parts nearly cancel can be off by a larger one. A member with unlike atoms of an element gives the sort that its note names. Unless the quantity names an element, that atom can be of another element from one member to the next, as the one that binds comes first. Outside metals each face has its own zero, its vacuum level, so a change of binding energy between faces includes that of their potentials, and spectra wouldn't show it as it stands. Members can differ in their site and coverage, and their own records have the known errors."], "members": [{"member": "bare AlN(10-10)", "note": "2p3/2 of Si in H7NSi3, bonded to 2 H and N, and to N of the surface; counted from free SiH3(NSi2H6)'s Si bonded to 3 H and N; its sort is unchecked against measurements", "r²SCAN": -0.58, "HSE06": -0.54, "PBEsol": -0.63}, {"member": "bare GaN(10-10)", "note": "2p3/2 of Si in H7NSi3, bonded to 2 H and N, and to N of the surface; counted from free SiH3(NSi2H6)'s Si bonded to 3 H and N; its sort is unchecked against measurements", "r²SCAN": -0.6, "HSE06": -0.59, "PBEsol": -0.64}], "agreement": {"margin": 0.1, "all methods": {"on_each_member's_sign": {"agree": 2, "disagree": 0}, "on_each_pair's_order": {"agree": 0, "disagree": 0, "too_close_to_tell": 1}}, "HSE06 against r²SCAN": {"on_each_member's_sign": {"agree": 2, "disagree": 0}, "on_each_pair's_order": {"agree": 0, "disagree": 0, "too_close_to_tell": 1}, "mean_difference": 0.025, "mean_absolute_difference_as_percent_of_the_mean_size": 4.2, "mean_absolute_difference_in_changes_between_members_as_percent_of_their_mean_size": null}, "PBEsol against r²SCAN": {"on_each_member's_sign": {"agree": 2, "disagree": 0}, "on_each_pair's_order": {"agree": 0, "disagree": 0, "too_close_to_tell": 1}, "mean_difference": -0.045, "mean_absolute_difference_as_percent_of_the_mean_size": 7.6, "mean_absolute_difference_in_changes_between_members_as_percent_of_their_mean_size": null}}}, {"quantity": "N 1s binding energy from the clean face's vacuum level, in eV", "methods_and_checks": ["Plane-wave PAW DFT in VASP 6.6.1, as the difference of total energies with and without a core hole, corrected on a surface for the hole's periodic images. Each functional takes the same structure, which r²SCAN+rVV10 in our DFT code relaxed, mostly from a learned potential's proposal. Each element's binding energies are tied to one measured line, so the functionals' agreement on their size shows little, and it's their changes between members that test them. The runs have a frozen core, and on our test molecules r²SCAN's 2p shifts of Al, Si, P and S were on average 6 to 7% larger than all-electron PySCF's, by up to 0.6 eV, and some metals' were off by as large a share or more. A small shift whose initial- and final-state parts nearly cancel can be off by a larger one. A member with unlike atoms of an element gives the sort that its note names. Unless the quantity names an element, that atom can be of another element from one member to the next, as the one that binds comes first. Outside metals each face has its own zero, its vacuum level, so a change of binding energy between faces includes that of their potentials, and spectra wouldn't show it as it stands. Members can differ in their site and coverage, and their own records have the known errors."], "members": [{"member": "bare AlN(10-10)", "note": "1s of N in H7NSi3, bonded to 3 Si; its sort is unchecked against measurements", "r²SCAN": 403.01, "HSE06": 403.03, "PBEsol": 403.13}, {"member": "bare GaN(10-10)", "note": "1s of N in H7NSi3, bonded to 3 Si; its sort is unchecked against measurements", "r²SCAN": 403.18, "HSE06": 403.16, "PBEsol": 403.31}], "agreement": {"margin": 0.1, "all methods": {"on_each_member's_sign": {"agree": 2, "disagree": 0}, "on_each_pair's_order": {"agree": 1, "disagree": 0}}, "HSE06 against r²SCAN": {"on_each_member's_sign": {"agree": 2, "disagree": 0}, "on_each_pair's_order": {"agree": 1, "disagree": 0}, "mean_difference": 0.0, "mean_absolute_difference_as_percent_of_the_mean_size": 0.0, "mean_absolute_difference_in_changes_between_members_as_percent_of_their_mean_size": 23.5}, "PBEsol against r²SCAN": {"on_each_member's_sign": {"agree": 2, "disagree": 0}, "on_each_pair's_order": {"agree": 1, "disagree": 0}, "mean_difference": 0.125, "mean_absolute_difference_as_percent_of_the_mean_size": 0.0, "mean_absolute_difference_in_changes_between_members_as_percent_of_their_mean_size": 5.9}}}, {"quantity": "shift from free SiH3(NSi2H6)'s N bonded to 3 Si, in eV", "methods_and_checks": ["Plane-wave PAW DFT in VASP 6.6.1, as the difference of total energies with and without a core hole, corrected on a surface for the hole's periodic images. Each functional takes the same structure, which r²SCAN+rVV10 in our DFT code relaxed, mostly from a learned potential's proposal. Each element's binding energies are tied to one measured line, so the functionals' agreement on their size shows little, and it's their changes between members that test them. The runs have a frozen core, and on our test molecules r²SCAN's 2p shifts of Al, Si, P and S were on average 6 to 7% larger than all-electron PySCF's, by up to 0.6 eV, and some metals' were off by as large a share or more. A small shift whose initial- and final-state parts nearly cancel can be off by a larger one. A member with unlike atoms of an element gives the sort that its note names. Unless the quantity names an element, that atom can be of another element from one member to the next, as the one that binds comes first. Outside metals each face has its own zero, its vacuum level, so a change of binding energy between faces includes that of their potentials, and spectra wouldn't show it as it stands. Members can differ in their site and coverage, and their own records have the known errors."], "members": [{"member": "bare AlN(10-10)", "note": "1s of N in H7NSi3, bonded to 3 Si; counted from free SiH3(NSi2H6)'s N bonded to 3 Si; its sort is unchecked against measurements", "r²SCAN": -0.86, "HSE06": -0.85, "PBEsol": -0.88}, {"member": "bare GaN(10-10)", "note": "1s of N in H7NSi3, bonded to 3 Si; counted from free SiH3(NSi2H6)'s N bonded to 3 Si; its sort is unchecked against measurements", "r²SCAN": -0.69, "HSE06": -0.72, "PBEsol": -0.7}], "agreement": {"margin": 0.1, "all methods": {"on_each_member's_sign": {"agree": 2, "disagree": 0}, "on_each_pair's_order": {"agree": 1, "disagree": 0}}, "HSE06 against r²SCAN": {"on_each_member's_sign": {"agree": 2, "disagree": 0}, "on_each_pair's_order": {"agree": 1, "disagree": 0}, "mean_difference": -0.01, "mean_absolute_difference_as_percent_of_the_mean_size": 2.6, "mean_absolute_difference_in_changes_between_members_as_percent_of_their_mean_size": 23.5}, "PBEsol against r²SCAN": {"on_each_member's_sign": {"agree": 2, "disagree": 0}, "on_each_pair's_order": {"agree": 1, "disagree": 0}, "mean_difference": -0.015, "mean_absolute_difference_as_percent_of_the_mean_size": 1.9, "mean_absolute_difference_in_changes_between_members_as_percent_of_their_mean_size": 5.9}}}, {"quantity": "shift from the substrate's own line, of a surface atom that the species has changed, in eV", "methods_and_checks": ["Plane-wave PAW DFT in VASP 6.6.1, as the difference of total energies with and without a core hole, corrected on a surface for the hole's periodic images. Each functional takes the same structure, which r²SCAN+rVV10 in our DFT code relaxed, mostly from a learned potential's proposal. Each element's binding energies are tied to one measured line, so the functionals' agreement on their size shows little, and it's their changes between members that test them. The runs have a frozen core, and on our test molecules r²SCAN's 2p shifts of Al, Si, P and S were on average 6 to 7% larger than all-electron PySCF's, by up to 0.6 eV, and some metals' were off by as large a share or more. A small shift whose initial- and final-state parts nearly cancel can be off by a larger one. A member with unlike atoms of an element gives the sort that its note names. Unless the quantity names an element, that atom can be of another element from one member to the next, as the one that binds comes first. Outside metals each face has its own zero, its vacuum level, so a change of binding energy between faces includes that of their potentials, and spectra wouldn't show it as it stands. Members can differ in their site and coverage, and their own records have the known errors."], "members": [{"member": "bare AlN(10-10)", "note": "1s of surface N bonded to 3 Al, and to Si of the species; its sort is unchecked against measurements", "r²SCAN": 1.06, "HSE06": 1.07, "PBEsol": 0.98}, {"member": "bare GaN(10-10)", "note": "1s of surface N bonded to 3 Ga, and to Si of the species; its sort is unchecked against measurements", "r²SCAN": 0.67, "HSE06": 0.67, "PBEsol": 0.59}], "agreement": {"margin": 0.1, "all methods": {"on_each_member's_sign": {"agree": 2, "disagree": 0}, "on_each_pair's_order": {"agree": 1, "disagree": 0}}, "HSE06 against r²SCAN": {"on_each_member's_sign": {"agree": 2, "disagree": 0}, "on_each_pair's_order": {"agree": 1, "disagree": 0}, "mean_difference": 0.005, "mean_absolute_difference_as_percent_of_the_mean_size": 0.6, "mean_absolute_difference_in_changes_between_members_as_percent_of_their_mean_size": 2.6}, "PBEsol against r²SCAN": {"on_each_member's_sign": {"agree": 2, "disagree": 0}, "on_each_pair's_order": {"agree": 1, "disagree": 0}, "mean_difference": -0.08, "mean_absolute_difference_as_percent_of_the_mean_size": 9.2, "mean_absolute_difference_in_changes_between_members_as_percent_of_their_mean_size": 0.0}}}]}